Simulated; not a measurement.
{"formula": "Fr2NaRh3F12", "space_group": "R-3m", "property": "relaxed structure and formation energy", "method": {"name": "r²SCAN", "program": "dft", "known_error": "On oxides and halides in our tests, it missed measured formation enthalpies by 0.07 eV per atom and volumes by 1% on average."}, "notes": ["A learned potential took the relaxation's first steps, and DFT finished it. No distortion of lower symmetry was looked for, except any that an order of spins or orbitals brings, so the crystal may be unstable against one.", "The values with spin–orbit coupling rest on a further run, with no atom moved. All the others leave it out.", "The hull is built from a list of measured and predicted phases of these elements, in the same method. Most of those were relaxed by a learned potential and then loosely by DFT, which in a few left the potential's cell as it was.", "A label such as F1 counts that element's sites, in the structure's order.", "The formation energy is relative to bcc Fr (a calculated form, as the solid has never been made), bcc Na, fcc Rh and F₂ molecules.", "Our list of phases has no other structure of this formula, so none was compared.", "Nearly all the compounds of Fr from which the hull is built are copies of like elements' compounds, so a missing competing phase is likelier than usual.", "Francium has no stable isotope, so this crystal is radioactive.", "In our tests on compounds of Rh, Ir, Pd, Pt or Au with oxygen or a halogen, the gap in r²SCAN was typically 30 to 50% narrower than HSE06's, which may itself be too wide.", "With spin–orbit coupling a gap in r²SCAN is usually too narrow, so it needn't be nearer the real one than the gap without."], "values": {"formation_energy_eV_per_atom": -2.265, "energy_above_hull_meV_per_atom": 0, "band_gap_eV": 1.52, "gap_is_direct": true, "least_direct_gap_eV": 1.52, "density_g_per_cm3": 5.55, "volume_Å3_per_atom": 16.71, "magnetic_order": "none", "formation_energy_with_spin_orbit_eV_per_atom": -2.268, "band_gap_with_spin_orbit_eV": 1.39, "least_direct_gap_with_spin_orbit_eV": 1.39, "dimensions_of_bonding": 3, "is_polar": false, "nearest_neighbours_Å": {"Rh–F": 1.96, "Na–F": 2.25, "Fr–F": 3.12}, "neighbours": {"Fr": "15 F (3 at 3.12, 3 at 3.29 and 9 at 3.73 Å) [3 more F at 4.04 Å]", "Na": "6 F at 2.25 Å [NaF₆ octahedron]", "Rh": "6 F (2 at 1.96 and 4 at 1.99 Å) [RhF₆ octahedron, angles 81 to 99°]", "F1": "2 Rh at 1.99 Å (136° apart) and 1 Fr at 3.29 Å", "F2": "1 Rh at 1.96 Å, 1 Na at 2.25 Å and 3 Fr (1 at 3.12 and 2 at 3.73 Å)"}, "shortest_distances_of_other_pairs_Å": {"Rh–Rh": 3.68, "Na–Rh": 3.84}, "lowest_mixture_of_other_formulas": [{"formula": "Fr2NaRhF6", "space_group": "Fm-3m", "share_of_atoms": 0.556, "formation_energy_eV_per_atom": -2.593, "structure_is_by_analogy": true}, {"formula": "RhF3", "space_group": "R-3c", "share_of_atoms": 0.444, "formation_energy_eV_per_atom": -1.811, "structure_is_from": "the Materials Project"}], "energy_above_that_mixture_meV_per_atom": -20}, "structure": {"cell": {"a": 7.369, "c": 19.191}, "sites": [["Fr", "6c", 0, 0, 0.373], ["Na", "3a", 0, 0, 0], ["Rh", "9d", 0.5, 0, 0.5], ["F", "18h", 0.1362, 0.8638, 0.1829], ["F", "18h", 0.1464, 0.8536, 0.9347]], "relaxed_in": "r²SCAN", "before_relaxation": {"source": "a guess, made by putting other elements into another crystal's structure, with its cell estimated from like compounds, by learned potentials and a fit to DFT's volumes", "space_group": "R-3m", "cell": {"a": 7.413, "c": 19.243}, "sites": [["Fr", "6c", 0, 0, 0.3724], ["Na", "3a", 0, 0, 0], ["Rh", "9d", 0.5, 0, 0.5], ["F", "18h", 0.1368, 0.8632, 0.1811], ["F", "18h", 0.1484, 0.8516, 0.9358]]}}, "notes_on_the_results": {"notes": ["Through its 6 F, Na shares corners with 6 Rh. Through its 6 F, Rh shares corners with 2 Na and 4 Rh (Rh–F–Rh 136°). That count leaves out Fr.", "The relaxed crystal is itself among the listed phases, one built by analogy with a form of Cs₂NaRh₃F₁₂.", "No moments survive from a start with parallel spins.", "The band gap is direct, at Γ. The valence bands are as high at the zone-boundary point k = (0, 0.5, 1), to within 0.01 eV. The conduction bands are as low at the zone-boundary point k = (0, 0, 1.5), to within 0.01 eV. Here k is in the reciprocal axes of the conventional cell."]}, "run_times": {"relaxation_and_ground_state": ["The learned potential PET-MAD, first guess at the structure, which DFT may not use (18 atoms): 12 s on 4 vCPUs (Intel Xeon).", "r²SCAN single point, 3 runs (18 atoms): from 12 s (25 k-points) to 48 s (3×3×3 k-mesh, spin-polarised) on 4 vCPUs (Intel Xeon), summing to 82 s.", "r²SCAN relaxation (18 atoms, 3×3×3 k-mesh, 7 steps): 71 s on 4 vCPUs (Intel Xeon).", "r²SCAN single point with band energies, 2 runs (18 atoms, 3×3×3 k-mesh): 21 s (bands at 16 k-points) and 28 s (bands at 34 k-points) on 4 vCPUs (Intel Xeon).", "r²SCAN+SOC single point with band energies, 2 runs (18 atoms, 25 k-points): 53 s (bands at 8 k-points) and 4.4 min (with a search for the band edges over many further k-points) on 16 vCPUs (Intel Xeon).", "Together these used 98 vCPU-minutes."]}}